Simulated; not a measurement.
{"material": "amorphous Si₈₅Ca₁₅ oxynitride with 52% N", "nominal_atomic_percent": {"Ca": 6.08, "N": 30.93, "O": 28.55, "Si": 34.44}, "how_its_cells_were_made": "The learned potential PET-MAD-S 1.6 cooled 6 melts of about 99 atoms (starting temperature 3700 to 4200 K) at 81 to 93 K/ps, with its pressure corrected to DFT's, to 45% of their starting temperature, and then to 300 K in a few ps. VASP, in r²SCAN+rVV10 without spin, then relaxed each glass's atoms and volume at 0 K. Springs kept the hot anions from pairing. So fast a quench leaves more disorder than a real glass has, and the composition may really crystallise or unmix.", "cell": "Number 4 of 6. One cell's values scatter about the glass's.", "atoms_in_the_cell": {"Ca": 6, "N": 30, "O": 27, "Si": 33}, "structure": {"method": "A learned potential's quench, last relaxed in r²SCAN+rVV10 by our DFT code.", "cubic_cell_side_angstrom": 10.546, "positions_angstrom": {"Ca": [[9.83, 3.3, 7.03], [1.62, 0.56, 4.77], [7.65, 3.52, 10.46], [0.22, 10.08, 9.45], [3.23, 8.71, 6.68], [6.96, 5.74, 7.46]], "N": [[3.08, 4.35, 4.88], [7.46, 2.95, 7.83], [0.01, 7.0, 9.01], [7.78, 7.87, 7.71], [6.65, 0.26, 8.91], [1.47, 2.5, 3.26], [5.84, 10.01, 6.56], [1.4, 6.65, 4.68], [6.15, 6.08, 3.54], [8.3, 5.93, 9.69], [9.82, 2.88, 2.04], [7.97, 4.93, 2.32], [8.54, 9.56, 5.56], [8.79, 9.03, 10.02], [5.45, 5.22, 1.06], [9.99, 1.7, 5.0], [5.83, 2.41, 0.76], [3.98, 0.18, 0.38], [5.19, 2.46, 5.97], [4.71, 7.96, 0.61], [0.92, 0.72, 0.89], [10.13, 4.53, 3.92], [2.39, 6.39, 7.17], [10.52, 5.61, 1.06], [6.59, 10.13, 1.01], [5.22, 8.68, 3.24], [7.41, 4.36, 5.49], [4.35, 9.0, 8.62], [10.41, 5.41, 6.61], [7.24, 1.42, 5.33]], "O": [[10.43, 4.09, 9.32], [2.84, 8.9, 4.4], [2.21, 9.16, 10.51], [2.73, 6.15, 0.43], [0.32, 9.12, 4.22], [4.1, 1.07, 8.12], [2.67, 10.29, 2.61], [8.56, 1.23, 9.92], [7.15, 7.54, 1.53], [5.01, 0.66, 2.76], [2.56, 2.44, 6.52], [9.04, 0.9, 7.35], [4.33, 4.57, 7.15], [1.6, 3.26, 0.59], [4.49, 6.06, 9.17], [0.22, 8.17, 6.67], [3.73, 3.31, 2.29], [9.34, 7.05, 4.69], [2.49, 4.32, 8.94], [1.84, 10.53, 7.12], [4.11, 6.87, 5.2], [1.49, 7.67, 2.22], [6.44, 7.66, 5.59], [2.04, 5.16, 2.66], [4.12, 0.32, 4.91], [1.45, 1.96, 8.77], [6.02, 3.48, 3.26]], "Si": [[7.66, 10.24, 10.22], [8.67, 7.61, 9.12], [5.21, 10.34, 8.15], [6.98, 4.62, 3.9], [9.82, 8.47, 5.34], [1.37, 3.39, 9.58], [10.4, 5.82, 4.99], [4.08, 9.99, 3.47], [2.38, 10.49, 1.01], [2.6, 3.81, 3.3], [3.88, 9.14, 10.19], [4.37, 6.32, 0.26], [6.75, 6.04, 1.93], [5.46, 7.35, 4.34], [5.6, 0.85, 5.53], [5.25, 3.56, 1.81], [7.18, 8.83, 6.49], [1.55, 6.18, 1.54], [10.34, 2.81, 3.77], [9.63, 4.63, 2.24], [3.83, 3.4, 6.09], [8.74, 0.72, 5.66], [5.38, 0.85, 1.17], [3.38, 5.42, 8.18], [2.55, 1.29, 7.7], [0.58, 6.7, 7.42], [1.56, 8.09, 3.79], [0.81, 2.21, 1.59], [5.96, 8.65, 1.62], [7.83, 1.39, 8.39], [2.76, 5.98, 5.43], [9.96, 5.67, 9.94], [6.86, 2.93, 6.17]]}}, "density": {"method": "The volume that VASP's r²SCAN+rVV10 gave after the learned potential's quench.", "known_error": "It was 4% from the measured density (root mean square) in 45 oxide glasses and dense films.", "g_per_cm3": 2.86}, "thermal_conductivity": {"method": "Calculated by the harmonic theory of Allen and Feldman, in r²SCAN+rVV10 without spin, by our plane-wave PAW DFT code. That relaxed the cell's atoms again at its volume, to 0.003 eV/Å, and found its force constants by perturbation theory, at 500 eV and Γ. They were interpolated to 4×4×4 wavevectors, with the long-ranged forces of the Born charges. A mode's diffusivity sums its couplings to the others by the heat flux, and we gave that sum's delta function a Gaussian's standard deviation of 1.7 meV, which is four spacings of the lower half of the modes. The modes have Bose–Einstein statistics, and the structure is frozen at every temperature. Anharmonicity, the long free paths of sound waves, any electrons' heat and a film's interfaces are left out.", "known_error": "It usually reads low, and it failed its check on films. For about 55 bulk oxide glasses at room temperature, it gave a median 0.8 of the measured value, and 0.65 to 1.1 for eight in ten. About a quarter of those were measured as diffusivities, which we multiplied by our own heat capacities. For 19 oxide and nitride films the median was 0.8 too, but that range was 0.5 to 1.6, and it predicted the changes between one laboratory's films no better than assuming none. In–Zn and In–Ga–Zn oxides read 0.45 to 0.75, and no oxide of Hf or Zr could be checked. Other temperatures are nearly unchecked, and the cold values can be much lower still, as Si₃N₄'s was at 100 K.", "at_300_k_w_per_m_k": 1.03, "along_x_y_and_z_at_300_k_w_per_m_k": [0.909, 1.13, 1.04], "by_temperature_w_per_m_k": {"100 K": 0.429, "150 K": 0.649, "200 K": 0.812, "250 K": 0.935, "300 K": 1.03, "400 K": 1.15, "500 K": 1.23, "600 K": 1.28}}, "dielectric_response": {"method": "Perturbation theory in r²SCAN+rVV10 by our DFT code, on a shifted 2×2×2 mesh, with the ions' part from the harmonic modes at Γ. One soft mode can dominate that part in a cell.", "known_error": "These weren't themselves checked against measurements. In 356 oxide cells both constants were a median 2% above those of a method in VASP, whose static constant erred by about 25% against measured oxides. That one was 1.6 to 1.8 times too high for five of nine films with much La or Zr, and only 0.4 to 0.6 of the four highest measured constants, those of Nb₂O₅, SrTa₂O₆, LaLuO₃ and a bismuth borate.", "electronic_dielectric_constant": 3.28, "static_dielectric_constant": 9.29, "mean_born_charges_e": {"Ca": 2.43, "N": -2.26, "O": -1.89, "Si": 3.16}}, "run_times": ["r²SCAN+rVV10 relaxation, perturbation theory with a field and Allen–Feldman sums in our DFT code (96 atoms): 422 s on 16 vCPUs (AMD EPYC)."]}